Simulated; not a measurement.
{"formula": "SrPuO2(TeO3)2", "space_group": "C2/m", "property": "magnetic ground state among collinear orders", "method": {"name": "r²SCAN+rVV10", "program": "dft", "known_error": "On compounds of Ce, Yb and the actinides in our tests, it told rightly whether a magnet has a net moment or is an antiferromagnet in 29 of 41, and gave moments to 30 of 43 that have no magnetic order."}, "notes": ["The moments are spins alone, and a site's is that within a sphere whose radius is about 0.4 of its atom's shortest bond.", "A label such as O2 counts that element's sites, in the structure's order.", "The values with spin–orbit coupling rest on a further run, with no atom moved and the spins started along c. All the others leave it out. A small change in an actinide's spin doesn't show that the coupling matters little.", "A partly filled 5f shell has several states in r²SCAN, and a calculation can end in one that is up to 0.1 eV per atom above the lowest, with another gap and another ranking of the magnetic orders.", "The moments on plutonium are the spins alone, without the orbital moment, which opposes the spin and is usually as large or larger. The real moments on plutonium, and their order, may be quite different, or they may vanish.", "r²SCAN puts the filled 5f levels of plutonium too high and the empty ones too low, so the real gap may be much wider than r²SCAN's, as it was by 1.5 to 2 eV in our tests of three dioxides.", "With spin–orbit coupling a gap in r²SCAN+rVV10 is usually too narrow, so it needn't be nearer the real one than the gap without."], "caution": "Some of these results are doubtful; see the notes after them.", "structure": {"cell": {"a": 13.19, "b": 5.745, "c": 5.389, "beta": 110.64}, "sites": [["Sr", "2a", 0, 0, 0], ["Pu", "2d", 0, 0.5, 0.5], ["Te", "4i", 0.2101, 0, 0.7215], ["O", "4i", 0.1768, 0, 0.3606], ["O", "4i", 0.4303, 0, 0.7284], ["O", "8j", 0.1102, 0.2283, 0.7536]], "relaxed_in": "r²SCAN+rVV10", "starting_structure": "a calculated one from the Alexandria database"}, "values": {"magnetic_order": "ferromagnetic", "kind_of_order_is_decided_in_this_method": false, "net_moment_μB_per_formula_unit": 2.0, "magnetisation_T": 0.12, "site_moments_μB": {"Pu": 1.67, "O2": -0.09}, "with_spin_orbit": {"sizes_of_spin_moments_μB": {"Pu": 1.55}, "net_spin_moment_μB_per_formula_unit": 1.89}, "without_it_on_the_same_k_points": {"sizes_of_spin_moments_μB": {"Pu": 1.67}, "net_spin_moment_μB_per_formula_unit": 2.0}, "list_of_orders": [{"order": "spins opposed in all of the Pu–Pu pairs at 5.39 Å, none at 5.75 Å and none at 7.19 Å", "energy_meV_per_magnetic_atom": 0.0}, {"order": "parallel spins", "energy_meV_per_magnetic_atom": 0}, {"order": "spins opposed in all of the Pu–Pu pairs at 5.39 Å, none at 5.75 Å and all at 7.19 Å", "energy_meV_per_magnetic_atom": 0.0}, {"order": "spins opposed in none of the Pu–Pu pairs at 5.39 Å, none at 5.75 Å and all at 7.19 Å", "energy_meV_per_magnetic_atom": 0.1}]}, "ground_state": {"method": "r²SCAN+rVV10", "program": "dft", "energy_above_hull_meV_per_atom": 106}, "notes_on_the_results": {"notes": ["By their coarse meshes of k-points, the list's energies can be several meV off.", "The lowest orders that were compared lie within 1 meV per magnetic atom of each other, so in this method the crystal would order only below about 10 K, if at all, unless other pairs of spins couple more strongly.", "The magnetic order is undecided, since the lowest states are too close to rank with confidence. One of them has opposed spins and no net moment, and the values are for another.", "This is the lowest state found from seven collinear starts. The list's distances and energies, per Pu, are from rougher runs with fewer k-points, on the structure relaxed from parallel spins. With the full k-points, and relaxed only where that promised a gain, the best other state lies within 0.1 meV per Pu of it. In the rougher runs, an opposed order at +0.8 meV per Pu has a gap in r²SCAN+rVV10 that is 0.12 eV wider than parallel spins'. The list leaves out further states, from +0.8 up."]}}